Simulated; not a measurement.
{"material": "amorphous Al₈₃Zr₁₇ oxide", "family": "amorphous high-κ oxides", "design": {"base": "Al", "second": "Zr", "second_percent": 17, "third": null, "third_percent": 0, "fourth": null, "fourth_percent": 0, "nitrogen": 0}, "nominal_atomic_percent": {"Al": 32.11, "O": 61.32, "Zr": 6.58}, "method": "One cell of this glass, which learned potentials quenched from the melt and DFT then relaxed. One cell's values scatter about the glass's. Springs kept the hot anions from pairing. So fast a quench leaves more disorder than a real glass has, and the composition may really crystallise or unmix. VASP then calculated the cells in r²SCAN+rVV10 at one k-point, without spin. A cell counts as relaxed if no force is over 0.15 eV/Å. A learned potential proposes how the ions follow a strain or a field, and directions in which it slides are pinned. That can leave one cell's modulus a fifth too high. The moduli are Voigt's averages, an upper bound. Neighbours are counted within 1.32 times the cation's usual distance to its three nearest anions, and their means are over the cations. The mean bond length averages each kind of bond's median. The formation energy is from the elements' crystals and molecules, whose runs had their own cutoff and k-meshes, with no correction. The electrons' responses are plain r²SCAN's. The spectrum is of independent electrons on a finer mesh, with the empty bands raised by HSE06's shift. Tauc's line is fitted where α is 30,000 to 200,000 per cm, and no gap is given where it ends well below the cells' lowest transitions. The index is at 633 nm, from ε∞ in a finite field, with that spectrum's dispersion.", "check_against_measurements": {"summary": "Against measurements on dense films and bulk glasses of oxides and oxynitrides, this method's mean error, and its root-mean-square error in a change, were: density 1% low and 5% (45 cases); Young's modulus 18% low and 21% (29 cases); index 1% high and 3% (34 cases); dielectric constant κ 3% low and 37% (76 cases); Tauc gap 13% low and 23% (31 cases, and 1 with no value). Over amorphous materials of all sorts, they were 1% high and 2% for 50 bond lengths, and 1% high and 13% for 53 coordination numbers. No formation energy or thermal conductivity was compared.", "properties": {"density": {"bar": "met", "least_change_taken_as_resolved": "12%"}, "Young's modulus": {"bar": "missed, with an error in a change of 21% (23% among films), against a bar of 11% and 64% for predicting no change", "least_change_taken_as_resolved": "26%"}, "refractive index": {"bar": "missed, with an error in a change of 4.1% among films, against a bar of 3.5% and 19% for predicting no change", "least_change_taken_as_resolved": "7%"}, "dielectric constant κ": {"bar": "missed, with an error in a change of 37% (45% among films), against a bar of 15% and 90% for predicting no change", "least_change_taken_as_resolved": "57%"}, "Tauc gap": {"bar": "missed, with an error in a change of 23%, against a bar of 9% and 39% for predicting no change", "least_change_taken_as_resolved": "26%"}, "mean bond length": {"bar": "missed, with an error in a change of 2.7% among films, against a bar of 2% and 22% for predicting no change", "least_change_taken_as_resolved": "4%"}, "mean coordination number": {"bar": "missed, with an error in a change of 13% (15% among films), against a bar of 10% and 69% for predicting no change", "least_change_taken_as_resolved": "17%"}}}, "atoms_in_the_cell": {"Al": 32, "O": 60, "Zr": 6}, "density_g_per_cm3": 3.793, "youngs_modulus_gpa": 169.2, "mean_coordination": 4.947, "mean_bond_length_angstrom": 1.88, "formation_energy_ev_per_atom": -3.31, "bulk_modulus_gpa": 135.294, "shear_modulus_gpa": 65.502, "failures": [], "structure_from_the_learned_potential": {"cubic_cell_side_angstrom": 10.137, "positions_angstrom": {"Al": [[0.714, 4.139, 1.548], [5.674, 9.624, 1.88], [8.782, 2.727, 9.676], [8.476, 9.642, 0.334], [4.255, 7.582, 10.042], [8.47, 5.588, 0.814], [3.272, 2.791, 8.087], [4.822, 6.976, 4.746], [10.043, 8.013, 6.564], [8.136, 0.778, 2.912], [4.004, 2.026, 2.773], [2.292, 9.867, 5.336], [5.798, 1.803, 9.326], [5.943, 6.918, 1.916], [1.333, 2.515, 4.315], [4.115, 3.858, 5.18], [0.941, 3.993, 8.784], [2.88, 8.41, 2.547], [9.169, 5.986, 3.615], [4.423, 9.856, 7.248], [6.405, 4.868, 8.897], [0.412, 8.778, 3.493], [0.211, 1.971, 6.685], [5.66, 0.799, 4.933], [8.035, 0.179, 7.229], [1.22, 9.84, 8.294], [7.587, 8.576, 4.648], [0.884, 5.092, 5.805], [7.9, 2.937, 7.203], [2.283, 5.802, 3.567], [6.564, 8.137, 8.938], [3.632, 0.512, 0.186]], "O": [[9.449, 5.033, 2.172], [2.149, 9.725, 3.42], [3.81, 9.017, 1.143], [7.861, 4.319, 9.901], [3.116, 2.643, 4.17], [8.754, 7.248, 0.377], [7.082, 6.577, 8.307], [0.94, 8.56, 5.25], [4.869, 5.833, 9.217], [9.905, 0.517, 7.745], [9.808, 0.186, 2.941], [8.87, 1.285, 0.562], [8.484, 1.697, 6.191], [0.75, 2.67, 2.666], [5.401, 3.481, 9.612], [1.284, 7.675, 2.137], [5.74, 8.118, 3.148], [7.388, 1.974, 8.625], [1.43, 5.227, 7.498], [5.608, 2.658, 4.88], [3.335, 7.215, 3.75], [6.997, 5.572, 1.983], [0.408, 5.322, 10.086], [0.049, 9.335, 0.5], [6.038, 7.951, 0.489], [5.151, 5.213, 4.465], [4.869, 8.649, 8.562], [7.976, 5.085, 4.573], [0.362, 3.449, 5.494], [9.434, 3.35, 8.043], [0.651, 5.91, 4.202], [4.05, 3.916, 6.992], [0.53, 8.167, 8.205], [8.449, 8.755, 6.284], [6.47, 7.416, 5.393], [2.661, 7.07, 9.433], [7.737, 2.46, 2.891], [2.623, 4.949, 5.106], [7.715, 9.435, 8.874], [6.176, 0.287, 6.766], [4.06, 7.016, 6.368], [4.928, 3.467, 2.216], [5.411, 0.68, 0.458], [2.766, 3.996, 9.364], [1.608, 2.494, 7.761], [4.232, 1.317, 8.49], [2.295, 4.824, 2.057], [5.058, 0.672, 3.098], [0.422, 2.95, 0.18], [2.98, 1.693, 1.37], [8.897, 7.769, 3.699], [6.878, 4.334, 7.201], [1.997, 0.299, 9.746], [7.244, 0.102, 4.318], [4.135, 10.078, 5.443], [2.57, 9.695, 7.184], [9.575, 6.296, 6.38], [1.189, 1.129, 5.381], [4.313, 6.424, 1.428], [7.443, 9.729, 1.763]], "Zr": [[0.774, 1.069, 1.255], [6.619, 3.903, 3.458], [4.004, 4.54, 0.747], [7.595, 6.091, 6.379], [0.655, 7.383, 0.025], [3.333, 5.879, 7.713]]}}, "structure_relaxed_by_dft": {"cubic_cell_side_angstrom": 10.125, "positions_angstrom": {"Al": [[0.711, 4.126, 1.573], [5.742, 9.663, 1.824], [8.755, 2.702, 9.644], [8.538, 9.493, 0.345], [4.273, 7.584, 10.064], [8.523, 5.605, 0.741], [3.24, 2.775, 8.105], [4.693, 6.795, 4.94], [10.002, 8.029, 6.577], [8.147, 0.797, 2.996], [4.017, 2.023, 2.755], [2.284, 9.864, 5.321], [5.774, 1.798, 9.281], [6.005, 6.929, 1.896], [1.337, 2.528, 4.318], [4.075, 3.83, 5.17], [0.895, 3.97, 8.77], [2.933, 8.433, 2.588], [9.127, 5.994, 3.579], [4.407, 9.833, 7.23], [6.399, 4.858, 8.87], [0.389, 8.773, 3.501], [0.191, 1.962, 6.668], [5.652, 0.791, 4.933], [8.012, 0.112, 7.153], [1.235, 9.837, 8.251], [7.34, 8.474, 4.361], [0.891, 5.105, 5.773], [7.862, 2.941, 7.159], [2.211, 5.938, 3.477], [6.549, 8.161, 8.907], [3.619, 0.5, 0.17]], "O": [[9.448, 5.045, 2.149], [2.128, 9.735, 3.403], [3.815, 9.012, 1.153], [7.84, 4.307, 9.883], [3.116, 2.628, 4.153], [8.723, 7.327, 0.398], [7.057, 6.583, 8.319], [0.91, 8.571, 5.252], [4.874, 5.825, 9.256], [9.892, 0.426, 7.628], [9.809, 0.231, 2.994], [9.01, 1.18, 0.379], [8.46, 1.682, 6.168], [0.759, 2.679, 2.673], [5.353, 3.472, 9.565], [1.388, 7.533, 2.269], [5.995, 8.213, 3.052], [7.354, 2.0, 8.6], [1.414, 5.177, 7.487], [5.606, 2.635, 4.877], [3.436, 7.251, 3.787], [7.029, 5.565, 1.968], [0.289, 5.367, 10.015], [0.13, 9.231, 0.715], [6.048, 7.986, 0.479], [5.15, 5.139, 4.516], [4.843, 8.651, 8.568], [7.949, 5.137, 4.578], [0.365, 3.452, 5.494], [9.416, 3.304, 8.017], [0.607, 5.916, 4.196], [3.992, 3.884, 6.977], [0.54, 8.154, 8.235], [8.34, 8.597, 6.286], [6.332, 7.391, 5.362], [2.672, 7.023, 9.507], [7.767, 2.476, 2.874], [2.618, 4.993, 5.014], [7.74, 9.418, 8.854], [6.149, 0.279, 6.771], [3.967, 6.998, 6.503], [4.939, 3.473, 2.219], [5.4, 0.686, 0.432], [2.738, 4.016, 9.359], [1.579, 2.445, 7.793], [4.193, 1.299, 8.482], [2.28, 4.857, 2.013], [5.07, 0.667, 3.076], [0.41, 2.995, 0.199], [2.99, 1.707, 1.345], [8.853, 7.768, 3.634], [6.903, 4.386, 7.169], [1.973, 0.257, 9.737], [7.239, 0.091, 4.355], [4.122, 10.063, 5.419], [2.572, 9.666, 7.157], [9.604, 6.291, 6.398], [1.206, 1.146, 5.379], [4.358, 6.438, 1.476], [7.499, 9.843, 1.734]], "Zr": [[0.779, 1.071, 1.273], [6.631, 3.907, 3.477], [4.01, 4.552, 0.775], [7.616, 6.205, 6.382], [0.703, 7.38, 0.052], [3.282, 5.808, 7.818]]}}, "run_times": ["melt and quench on the learned potential PET-MAD-S 1.6 (with VASP's single points, to correct its pressure), 6 runs (98 to 101 atoms): 3,572 to 6,512 s each on 4 vCPUs (AMD EPYC, Intel Xeon).", "r²SCAN+rVV10 relaxation in VASP, 6 runs (98 to 101 atoms): 153 to 414 s each on 16 vCPUs (AMD EPYC, Intel Xeon).", "r²SCAN response to a field in VASP, 4 runs (98 to 101 atoms): 501 to 1,371 s each on 16 vCPUs (AMD EPYC, Intel Xeon).", "r²SCAN+rVV10 force constants in VASP, 4 runs (98 to 101 atoms): 334 to 509 s each on 16 vCPUs (AMD EPYC, Intel Xeon).", "r²SCAN+rVV10 elastic constants in VASP, 5 runs (98 to 101 atoms): 514 to 1,135 s each on 16 vCPUs (AMD EPYC, Intel Xeon).", "HSE06 levels in VASP, 4 runs (98 to 101 atoms): 97 to 163 s each on 16 vCPUs (AMD EPYC, Intel Xeon).", "r²SCAN optical spectrum in VASP, 4 runs (98 to 101 atoms): 306 to 366 s each on 16 vCPUs (AMD EPYC, Intel Xeon).", "r²SCAN+rVV10 elastic constants in VASP, with no result: 842 s on 16 vCPUs (AMD EPYC)."]}